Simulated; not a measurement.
{"formula": "Mg3Bi", "space_group": "I4/mmm", "property": "relaxed structure and formation energy", "method": {"name": "r²SCAN", "program": "dft", "known_error": "On compounds other than oxides and halides in our tests, it missed measured formation enthalpies by 0.06 eV per atom and volumes by 1.6% on average. Its competing phases and elements may have used any of our builds. Put on one zero, their energies agreed within 0.13 meV per atom in nine of ten, but about one magnetic run in fifty ended in another state."}, "notes": ["A learned potential took the relaxation's first steps, and DFT finished it. No distortion of lower symmetry was looked for, except any that an order of spins or orbitals brings, so the crystal may be unstable against one.", "The values with spin–orbit coupling rest on a further run, with no atom moved. All the others leave it out. In our tests on four compounds of Pb, formation energies lay 0.12 eV per atom below measured enthalpies on average without the coupling, and 0.03 below with it.", "The hull is built from a list of measured and predicted phases of these elements, in the same method. Most of those were relaxed by a learned potential and then loosely by DFT, which in a few left the potential's cell as it was.", "Without spin–orbit coupling, which lowers free atoms of Tl, Pb, Bi and Po, the cohesive energy is too high.", "The states at the Fermi level are averaged over about 0.1 eV.", "A label such as Mg1 counts that element's sites, in the structure's order.", "The formation energy is relative to hcp Mg and rhombohedral Bi."], "structure": {"cell": {"a": 4.446, "c": 9.752}, "sites": [["Mg", "2a", 0, 0, 0], ["Mg", "4d", 0, 0.5, 0.25], ["Bi", "2b", 0, 0, 0.5]], "relaxed_in": "r²SCAN", "before_relaxation": {"source": "a calculated one from the Alexandria database", "space_group": "I4/mmm", "cell": {"a": 4.513, "c": 9.732}, "sites": [["Mg", "2a", 0, 0, 0], ["Mg", "4d", 0, 0.5, 0.25], ["Bi", "2b", 0, 0, 0.5]]}}, "values": {"formation_energy_eV_per_atom": -0.087, "energy_above_hull_meV_per_atom": 116, "cohesive_energy_eV_per_atom": 1.94, "band_gap_eV": 0.0, "states_at_fermi_level_per_eV_per_atom": 0.36, "unenhanced_sommerfeld_coefficient_mJ_per_K2_per_mol_of_atoms": 0.84, "density_g_per_cm3": 4.86, "volume_Å3_per_atom": 24.1, "magnetic_order": "none", "formation_energy_with_spin_orbit_eV_per_atom": -0.062, "band_gap_with_spin_orbit_eV": 0.0, "states_at_fermi_level_with_spin_orbit_per_eV_per_atom": 0.36, "dimensions_of_bonding": 3, "is_polar": false, "nearest_neighbours_Å": {"Mg–Bi": 3.14, "Mg–Mg": 3.14}, "neighbours": {"Mg1": "4 Bi at 3.14 Å and 8 Mg at 3.30 Å", "Mg2": "8 Mg (4 at 3.14 and 4 at 3.30 Å) and 4 Bi at 3.30 Å [cuboctahedron]", "Bi": "12 Mg (4 at 3.14 and 8 at 3.30 Å) [cuboctahedron]"}, "lowest_mixture_of_other_formulas": [{"formula": "Mg3Bi2", "space_group": "Ia-3", "share_of_atoms": 0.625, "formation_energy_eV_per_atom": -0.324, "structure_is_from": "the Materials Project"}, {"formula": "Mg", "share_of_atoms": 0.375}], "energy_above_that_mixture_meV_per_atom": 116}, "notes_on_the_results": {"notes": ["Another structure of this formula, one from the Materials Project in space group Pm-3m, lies 23 meV per atom below the crystal. That structure has a formation energy of −0.110 eV per atom and 24.1 Å³ per atom, and is listed with 4 atoms in its primitive cell. On its own mesh of k-points, that structure's gap is zero in r²SCAN.", "No moments survive from a start with parallel spins."]}, "run_times": {"relaxation_and_ground_state": ["The learned potential PET-MAD, first guess at the structure, which DFT may not use (4 atoms): 23 s on 4 vCPUs (AMD EPYC).", "r²SCAN single point, 3 runs (4 atoms): from 4 s (5×5×5 k-mesh, spin-polarised) to 7 s (400 k-points, light settings) on 4 vCPUs, summing to 16 s.", "r²SCAN relaxation (4 atoms, 400 k-points, 5 steps): 6 s on 4 vCPUs (AMD EPYC).", "r²SCAN relaxation (4 atoms, 2,304 k-points, 4 steps): 9 s on 16 vCPUs (Intel Xeon).", "r²SCAN single point with band energies (4 atoms, 512 k-points, bands at 199 k-points): 7 s on 4 vCPUs (AMD EPYC).", "r²SCAN single point with density of states (4 atoms, 1,728 k-points): 11 s on 4 vCPUs (AMD EPYC).", "r²SCAN+SOC single point with density of states (4 atoms, 1,728 k-points): 13 s on 16 vCPUs (Intel Xeon).", "Together these used 10 vCPU-minutes."]}}